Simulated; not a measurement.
{"formula": "Ti3FeRh4", "space_group": "C2/m", "property": "plasma frequency and Fermi velocity", "method": {"name": "r²SCAN", "program": "The DFT code and BoltzTraP2 26.3.1", "known_error": "In our tests on 28 metals, its plasma frequencies missed the measured ones by 13% in the median and were mostly too high, most of all in the magnets Fe and FeSn, at 1.7 and 2.6 times the measured."}, "notes": ["BoltzTraP2 interpolated the bands from 518 irreducible k-points. The sums over the Fermi surface are at 300 K, without spin–orbit coupling. The plasma frequency is Drude's, unscreened. All electrons are taken to have one mean free path λ, which isn't calculated. Correlations that make electrons heavier are left out.", "These are the figures of the magnetic order that is given, and can change much with that order.", "The remaining notes are on the crystal's structure and ground state.", "r²SCAN puts the magnetic metals Cr, Fe and Co too low in energy beside many of their compounds, so one that has been made can seem unstable, most of all where that element is among its competing phases.", "r²SCAN can give a metal moments that are too large, or that the real one lacks, and can choose the wrong order."], "caution": "The crystal's structure or ground state is in some doubt; see the notes after the results.", "values": {"plasma_frequency_eV": 3.25, "rms_fermi_velocity_1e5_m_per_s": 3.07, "resistivity_times_mean_free_path_1e-16_ohm_m2": 17.4, "lowest_plasma_frequency_eV": 2.68, "highest_plasma_frequency_eV": 4.0, "resistivity_times_mean_free_path_along_best_axis_1e-16_ohm_m2": 12.0, "resistivity_times_mean_free_path_along_worst_axis_1e-16_ohm_m2": 25.6, "spin_polarisation_of_current_percent": 30}, "structure": {"cell": {"a": 7.944, "b": 4.131, "c": 7.835, "beta": 117.18}, "sites": [["Ti", "2a", 0, 0, 0], ["Ti", "4i", 0.2175, 0, 0.7251], ["Fe", "2d", 0, 0.5, 0.5], ["Rh", "4i", 0.1359, 0, 0.3642], ["Rh", "4i", 0.3838, 0, 0.116]], "relaxed_in": "r²SCAN", "starting_structure": "a calculated one from the Alexandria database"}, "ground_state": {"method": "r²SCAN", "program": "dft", "energy_above_hull_meV_per_atom": 26, "magnetic_order": "ferromagnetic", "kind_of_order_is_decided_in_this_method": false}, "notes_on_the_results": {"notes": ["The plasma frequency is 4.00 eV at 2° from [10−1], 2.91 along b and 2.68 along [101], with a root mean square of 3.25.", "The resistivity times λ is 12.0 × 10⁻¹⁶ Ω m² along [10−1], 20.2 along b and 25.6 along [101], with a harmonic mean of 17.4.", "The mean plasma frequency is 2.62 eV for the majority spin and 1.92 eV for the minority spin, which add in squares. In these sums the two spins have 0.21 and 0.40 states per eV and atom, with root-mean-square velocities of 4.25 and 2.24 × 10⁵ m/s. With one relaxation time, the current's spin polarisation is 30%, in favour of the majority spin.", "The remaining notes are on the crystal's structure and ground state.", "The crystal's relaxation began in space group R-3m with 8 atoms in the primitive cell, and didn't keep that symmetry.", "The magnetic order is undecided, since an order that lay near or below parallel spins in rougher runs has no final run on this structure."]}, "run_times": {"this_property": ["r²SCAN single point with band energies, 3 runs (8 atoms, 800 k-points, spin-polarised): from 24 s (bands at 199 k-points) to 35 s (bands at 518 k-points) on 16 vCPUs (AMD EPYC), summing to 83 s.", "BoltzTraP2, band interpolation and Boltzmann transport, 2 runs (8 atoms): 9 s (11 bands, 199 irreducible k-points) and 10 s (12 bands, 518 irreducible k-points) on 4 vCPUs (Intel Xeon).", "Together these used 23 vCPU-minutes."]}}